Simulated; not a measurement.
{"formula": "Ce2PuSb2N2", "space_group": "C2/m", "property": "Mössbauer parameters", "of": {"nucleus": "121Sb"}, "method": {"name": "r²SCAN", "program": "dft", "known_error": "In our tests its isomer shifts missed 16 measured ones by 0.5 mm/s on average, and its quadrupole couplings missed 83 measured ones of various elements, three of them Sb's, by 10% in the median."}, "notes": ["The parameters are for atoms at rest. Velocities are for the γ ray of 37.13 keV. The coupling is eQVzz, for the ground level's tabulated quadrupole moment Q of −543 mb (Stone, IAEA, INDC(NDS)-0833, 2021).", "The hyperfine field rests on the calculated magnetic order, leaves out its orbital and dipolar parts, and isn't given as a value. At Sb in Pd₂MnSb it was 15% too large (Phys. Rev. C 13, OSTI 7362589).", "The isomer shift is against InSb, from the density at the nucleus by a straight line that is fitted to the measured shifts of 16 sites. In our tests that line put InSb itself at +0.47 mm/s, and not at zero. How well it ranks similar crystals hasn't been tested.", "Spin–orbit coupling is left out, which can move the gradients at and beside Ce, Pu and Sb. In our tests it moved some heavy elements' by next to nothing, and Bi's in Bi₂Se₃ by over half.", "The gradients are those of the magnetic state, whose order, uneven filling of the orbitals or slight distortion can give a site a gradient or an asymmetry that the structure's symmetry forbids.", "The remaining notes are on the crystal's structure and ground state.", "r²SCAN leaves the 4f electron of trivalent Ce at the Fermi level, which can make an insulator a metal. A partly filled 4f shell has several states in r²SCAN, and a calculation can end in one that is up to 0.1 eV per atom above the lowest.", "A partly filled 5f shell has several states in r²SCAN, and a calculation can end in one that is up to 0.1 eV per atom above the lowest, with another gap and another ranking of the magnetic orders.", "r²SCAN puts the filled 5f levels of plutonium too high and the empty ones too low, so the real gap may be much wider than r²SCAN's.", "r²SCAN can choose the wrong magnetic order, or give one to a crystal that really has none."], "caution": "The crystal's structure or ground state is in some doubt; see the notes after the results.", "values": {"sites": {"Sb": {"isomer_shift_mm_per_s": 0.28, "quadrupole_coupling_mm_per_s": -10.93, "Vzz_1e21_V_per_m2": 24.9, "asymmetry": 0.07, "Vzz_axis": "towards a neighbouring Sb", "contact_hyperfine_field_T": null}}}, "structure": {"cell": {"a": 12.482, "b": 4.068, "c": 7.3, "beta": 119.51}, "sites": [["Ce", "4i", 0.2035, 0, 0.7718], ["Pu", "2a", 0, 0, 0], ["Sb", "4i", 0.4427, 0, 0.6464], ["N", "4i", 0.1998, 0, 0.0794]], "relaxed_in": "r²SCAN", "starting_structure": "a calculated one from the Alexandria database"}, "ground_state": {"method": "r²SCAN", "program": "dft", "energy_above_hull_meV_per_atom": 16, "magnetic_order": "antiferromagnetic"}, "notes_on_the_results": {"notes": ["At Sb the calculation gives a contact hyperfine field of size 4.4 T.", "By Löwdin's projections, Sb's valence shell holds 1.52 s and 3.54 p electrons, of which the p orbital along the axis of Vzz holds 1.03 electrons, and the two across it 1.25 each on average. These counts move charge from anions to cations, so they compare only between sites with like neighbours, and to about 0.03 electron. In our tests such counts followed large changes of a gradient, but not always those of about 10%. In a few test crystals an s electron was worth about −19 mm/s of shift, and a p electron +1.", "The remaining notes are on the crystal's structure and ground state.", "The ground state's moments on plutonium are the spins alone, without the orbital moments that spin–orbit coupling brings. The real moments on plutonium, and their order, may be quite different, or they may vanish."]}, "run_times": {"this_property": ["r²SCAN single point with electric field gradients (14 atoms, 144 k-points, spin-polarised): 57 s on 16 vCPUs (Intel Xeon).", "r²SCAN single point (14 atoms, 144 k-points, spin-polarised): 78 s on 16 vCPUs (Intel Xeon).", "Together these used 36 vCPU-minutes."]}}